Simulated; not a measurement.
{"fragment": "BH3", "formula": "BH3", "covered_by": "I*, 7 in the cell, or 6.2 a nm²", "face": "Mo(110)", "about": "Part of a network of reactions for the thermal atomic layer deposition of Mo on itself. The slab was cut from the crystal at rev-vdW-DF2's lattice (a = 3.149 Å), and is 6.7 Å thick, with its lowest 50% of atoms held. In rev-vdW-DF2's tests of this slab with Cl, CO and an adatom, a finer k-mesh than the energies' moved an energy of adsorption by up to 0.03 eV (1.5%), a wider cell (where the site was the same) by 0.02 eV (0.8%), and more held layers by 0.02 eV (0.9%), where the percentages are of those energies' mean size. ", "method": "Plane-wave PAW DFT in our DFT code. rev-vdW-DF2 made the structures and vibrations, from starts that learned potentials proposed, and r²SCAN+rVV10, optB88-vdW and RPBE are single points on those structures. optB88-vdW is close kin to rev-vdW-DF2, so their agreement shows little. RPBE has no dispersion, so it binds large fragments too weakly, to the slab and to each other. A star marks what is adsorbed. Energies are electronic, with no zero-point energy unless they say so. PET-MAD ran with D3 dispersion. The slab is Mo64, with its lowest 32 atoms held, in a cell of 1.12 nm² by 22.5 Å, with a dipole correction. Its k-mesh is 2×2 shifted for structures and 3×3 for energies, which are extrapolated from a Gaussian smearing of 0.2 eV. Each energy had a search for lower electronic states. rev-vdW-DF2's also tested for a magnet, and the other methods have spin only where it found one. In a bond or a structure the slab's atoms are marked (s) and the layer's (l), and z is from the slab's highest atom under the layer alone. Atoms count as bonded within 1.22 times the sum of their covalent radii plus 0.1 Å, and hollows of different stacking aren't told apart. Wavenumbers are with the slab held still, so by the reduced mass the stretch of a bond to one of its atoms is too low, by up to about half where that atom is much the lighter. The layer is held still too, so the stretch of a heavy atom's bond to one of its light atoms can be several times too low. The layer's copies are spectators, and whatever the equation names is added to them. Every structure has that same count, which stay whole on the slab but are arranged anew, and its energy is taken against the layer alone, as its own search arranged it, which needn't be the lowest way. What is added can squeeze the spectators into the rest of a small cell, which can cost more than on a wide face at this coverage. Only a metal atom that is added, bare or in a complex, may bond to spectators, and not if one of its ligands is their like. Any other bond to one counts as another species, and so as another step. Whether such a layer would form, or last at a process's temperature, isn't tested here.", "the_layer_alone_in_rev-vdW-DF2": {"copies_by_their_bonds": {"I to 3 Mo": 6, "I to 4 Mo": 1}}, "known_errors": ["Against 9 binding energies of H, O and small molecules on Ru, Rh and Ir, derived from measurements, the mean absolute error was 0.33 eV (29% of the mean size) in rev-vdW-DF2, 0.49 (43%) in r²SCAN+rVV10, 0.33 (29%) in optB88-vdW and 0.29 (25%) in RPBE. In rev-vdW-DF2, all of them were too strong. RPBE's error is mostly that of NH₃ and two alkanes, which it binds too weakly or not at all. In rev-vdW-DF2, 7 differences between them of over 0.2 eV (0.61 on average) were 25% off, and 100% had the right sign. So rev-vdW-DF2 missed our pass mark (0.2 eV and 25%, with differences under 50% off and 85% right in sign). Trends between faces are barely tested. No measured case had a halogen, a precursor or a large ligand, or was on Mo or a compound.", "That check is of clean faces. Among spectators only two values were checked, water's binding among O on Ru and CO's barrier to burning among O on Rh (with 0.44 of a layer, against the measured 0.5), and the mean absolute error was 0.18 eV (20% of the mean size) in rev-vdW-DF2, 0.33 (37%) in r²SCAN+rVV10, 0.18 (21%) in optB88-vdW and 0.27 (30%) in RPBE. These are too few for a pass.", "A lower arrangement may exist. A fragment that is no step's reactant has seldom had such a start.", "Of 161 random states and tops on covered faces, a search twice as long from another seed found one lower by over 0.1 eV for 29 (18%), by 1.12 eV at most, and only a higher one for 25. It found one for 1 of the 2 that had none.", "In 14 random cases with no spin in the narrower cells, VASP's r²SCAN+rVV10 gave the saddles' heights over their two ends within 0.008 eV of this program's on average (1.0% of their mean size), and 0.04 eV at worst."], "search": "The learned potential PET-MAD relaxed 72 starts, and then 32 changes to the lowest. Some were set aside, as it broke up (2 starts). Another learned potential relaxed the lowest again. DFT relaxed 3 of the proposed structures.", "reaction": "BH3(g) → BH3*", "its_energy_eV": {"covered": {"rev-vdW-DF2": -2.0, "r²SCAN+rVV10": -2.11, "optB88-vdW": -1.84, "RPBE": -1.26, "range": "0.85 eV, 47% of their mean size (0.27 eV without RPBE)", "signs": "agree"}, "clean": {"rev-vdW-DF2": -2.97, "r²SCAN+rVV10": -3.18, "optB88-vdW": -2.81, "RPBE": -2.44}}, "rise_from_the_clean_face_eV": {"rev-vdW-DF2": 0.97, "r²SCAN+rVV10": 1.07, "optB88-vdW": 0.97, "RPBE": 1.18, "range": "0.21 eV, 20% of their mean size (0.10 eV without RPBE)", "signs": "agree"}, "in_rev-vdW-DF2": {"bonded": "B to 3 Mo; H to 1 Mo (×2)", "bonded_on_the_clean_face": "B to 3 Mo; H to 1 Mo (×3)", "bonds_to_the_slab_Å": {"B1–Mo(s)": [2.28, 2.38, 2.49], "H3–Mo(s)": [1.88], "H4–Mo(s)": [1.85]}, "own_bonds_Å": {"B1–H2": 1.21, "B1–H3": 1.3, "B1–H4": 1.3}, "bader_charge_e": -0.68, "bader_charges_e": {"B1": 0.86, "H2": -0.55, "H3": -0.49, "H4": -0.5}, "work_function_eV": {"the_layer_alone": 4.12, "with_it": 4.16}, "wavenumbers_cm-1": "240 286 419 458 619 742 871 1394 1422 1825 1839 2502", "to_the_nearest_spectators_Å": ["H4–I(l) 2.71", "H4–I(l) 3.20", "H3–I(l) 3.29"], "structure_Å": "B1 0.00 0.00 1.61; H2 0.10 -0.54 2.68; H3 -1.13 0.63 1.68; H4 0.83 1.00 1.69; Mo(s) -0.20 -1.83 -0.06; Mo(s) -1.18 0.74 -0.20; Mo(s) 1.62 0.74 0.03; I(l) 3.45 1.37 2.25; I(l) -0.25 3.96 2.23; I(l) -3.86 -1.13 2.25"}, "run_times": ["a search for a fragment's layers with the learned potential PET-MAD (74 atoms): 528 s on 16 vCPUs (AMD EPYC).", "anneals by molecular dynamics, and relaxations with a learned potential, and not DFT (71 atoms): 73 s on one shared H100.", "relaxations with a learned potential, and not DFT, 2 runs (71 to 75 atoms): 1 to 2 s each on one shared H100.", "rev-vdW-DF2 relaxation of a slab in our DFT code, 7 runs (71 to 75 atoms): 49 to 177 s each on 16 vCPUs (AMD EPYC, Intel Xeon).", "rev-vdW-DF2 single point on a slab in our DFT code, with a search for lower electronic states, 3 runs (71 to 75 atoms): 50 to 415 s each on 16 vCPUs (AMD EPYC, Intel Xeon).", "a search for a fragment's poses with the learned potential PET-MAD (68 atoms): 85 s on 16 vCPUs (AMD EPYC).", "a search for a fragment's poses among spectators with the learned potential PET-MAD (75 atoms): 149 s on 16 vCPUs (AMD EPYC).", "r²SCAN+rVV10 single point on a slab in our DFT code, with a search for lower electronic states, 2 runs (71 to 75 atoms): 153 to 319 s each on 16 vCPUs (AMD EPYC, Intel Xeon).", "optB88-vdW single point on a slab in our DFT code, with a search for lower electronic states, 2 runs (71 to 75 atoms): 46 to 121 s each on 16 vCPUs (AMD EPYC, Intel Xeon).", "RPBE single point on a slab in our DFT code, with a search for lower electronic states, 2 runs (71 to 75 atoms): 42 to 92 s each on 16 vCPUs (AMD EPYC, Intel Xeon).", "rev-vdW-DF2 force constants of an adsorbate by finite differences in our DFT code (75 atoms): 510 s on 16 vCPUs (AMD EPYC)."]}